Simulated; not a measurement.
{"material": "amorphous Hf₃₉La₃₁Zr₃₀ oxynitride with 38% N", "family": "amorphous high-κ oxides", "design": {"base": "Zr", "second": "La", "second_percent": 31, "third": "Hf", "third_percent": 39, "fourth": null, "fourth_percent": 0, "nitrogen": 38}, "nominal_atomic_percent": {"Hf": 15.29, "La": 12.15, "N": 23.1, "O": 37.69, "Zr": 11.76}, "method": "One cell of this glass, which learned potentials quenched from the melt and DFT then relaxed. One cell's values scatter about the glass's. Springs kept the hot anions from pairing. So fast a quench leaves more disorder than a real glass has, and the composition may really crystallise or unmix. VASP then calculated the cells in r²SCAN+rVV10 at one k-point, without spin. A cell counts as relaxed if no force is over 0.15 eV/Å. A learned potential proposes how the ions follow a strain or a field, and directions in which it slides are pinned. That can leave one cell's modulus a fifth too high. The moduli are Voigt's averages, an upper bound. Neighbours are counted within 1.32 times the cation's usual distance to its three nearest anions, and their means are over the cations. The mean bond length averages each kind of bond's median. The formation energy is from the elements' crystals and molecules, whose runs had their own cutoff and k-meshes, with no correction. The electrons' responses are plain r²SCAN's. The spectrum is of independent electrons on a finer mesh, with the empty bands raised by HSE06's shift. Tauc's line is fitted where α is 30,000 to 200,000 per cm, and no gap is given where it ends well below the cells' lowest transitions. The index is at 633 nm, from ε∞ in a finite field, with that spectrum's dispersion.", "check_against_measurements": {"summary": "Against measurements on dense films and bulk glasses of oxides and oxynitrides, this method's mean error, and its root-mean-square error in a change, were: density 1% low and 5% (45 cases); Young's modulus 18% low and 21% (29 cases); index 1% high and 3% (34 cases); dielectric constant κ 3% low and 37% (76 cases); Tauc gap 13% low and 23% (31 cases, and 1 with no value). Over amorphous materials of all sorts, they were 1% high and 2% for 50 bond lengths, and 1% high and 13% for 53 coordination numbers. No formation energy or thermal conductivity was compared.", "properties": {"density": {"bar": "met", "least_change_taken_as_resolved": "12%"}, "Young's modulus": {"bar": "missed, with an error in a change of 21% (23% among films), against a bar of 11% and 64% for predicting no change", "least_change_taken_as_resolved": "26%"}, "refractive index": {"bar": "missed, with an error in a change of 4.1% among films, against a bar of 3.5% and 19% for predicting no change", "least_change_taken_as_resolved": "7%"}, "dielectric constant κ": {"bar": "missed, with an error in a change of 37% (45% among films), against a bar of 15% and 90% for predicting no change", "least_change_taken_as_resolved": "57%"}, "Tauc gap": {"bar": "missed, with an error in a change of 23%, against a bar of 9% and 39% for predicting no change", "least_change_taken_as_resolved": "26%"}, "mean bond length": {"bar": "missed, with an error in a change of 2.7% among films, against a bar of 2% and 22% for predicting no change", "least_change_taken_as_resolved": "4%"}, "mean coordination number": {"bar": "missed, with an error in a change of 13% (15% among films), against a bar of 10% and 69% for predicting no change", "least_change_taken_as_resolved": "17%"}}}, "known_limit": "In the comparison with measurements, five of nine films with much La or Zr had a calculated κ of 1.6 to 1.8 times the measured one, though two of LaLuO₃ had a third too little. So a rise in κ that comes from adding either may not be real.", "atoms_in_the_cell": {"Hf": 15, "La": 13, "N": 23, "O": 39, "Zr": 12}, "density_g_per_cm3": 7.289, "youngs_modulus_gpa": 115.081, "mean_coordination": 5.9, "mean_bond_length_angstrom": 2.246, "formation_energy_ev_per_atom": -2.933, "bulk_modulus_gpa": 112.821, "shear_modulus_gpa": 43.264, "failures": [], "structure_from_the_learned_potential": {"cubic_cell_side_angstrom": 11.417, "positions_angstrom": {"Hf": [[3.409, 2.659, 3.748], [4.729, 7.237, 8.628], [9.142, 3.857, 8.927], [4.427, 10.32, 11.109], [6.264, 4.504, 8.223], [3.123, 8.629, 2.755], [8.999, 5.513, 2.672], [1.727, 7.987, 10.874], [4.386, 6.469, 0.509], [10.024, 9.381, 6.469], [0.187, 2.687, 3.602], [6.571, 3.707, 1.088], [9.692, 2.458, 1.016], [10.689, 1.697, 6.73], [8.054, 6.632, 6.498]], "La": [[4.891, 5.718, 4.078], [7.666, 3.564, 4.921], [5.721, 0.399, 2.496], [7.3, 0.578, 6.662], [3.745, 2.402, 7.094], [3.524, 2.331, 0.014], [1.974, 7.638, 6.039], [10.929, 5.254, 5.961], [5.82, 9.072, 5.028], [0.735, 11.277, 1.333], [9.184, 11.325, 3.709], [2.046, 11.154, 4.94], [8.04, 9.049, 1.178]], "N": [[9.966, 7.29, 7.239], [7.23, 3.987, 9.934], [4.542, 0.54, 9.636], [0.756, 7.003, 1.027], [11.416, 0.824, 8.566], [9.365, 7.274, 1.988], [6.749, 6.704, 8.633], [4.277, 5.188, 8.092], [10.829, 4.308, 2.076], [5.39, 9.119, 9.466], [9.634, 0.055, 6.13], [5.962, 2.45, 7.753], [3.324, 6.785, 10.152], [8.901, 5.751, 4.755], [1.389, 9.581, 3.078], [10.663, 1.38, 2.429], [0.671, 9.518, 6.766], [8.524, 8.165, 10.318], [10.352, 3.345, 10.626], [7.444, 11.228, 9.105], [3.392, 6.4, 2.286], [8.092, 4.639, 7.189], [0.646, 6.756, 4.094]], "O": [[6.299, 7.053, 0.513], [7.913, 2.34, 1.858], [3.883, 8.435, 7.261], [0.266, 9.214, 10.124], [6.11, 10.404, 0.688], [2.696, 9.78, 9.684], [0.638, 6.618, 9.724], [4.763, 2.789, 2.346], [3.771, 7.801, 4.541], [10.191, 9.965, 1.878], [6.285, 6.834, 5.513], [1.447, 4.387, 10.861], [3.612, 0.224, 0.974], [7.241, 10.066, 3.292], [1.537, 5.73, 7.214], [3.423, 8.692, 0.683], [9.779, 9.772, 8.559], [2.427, 3.117, 8.915], [10.073, 2.999, 5.054], [1.84, 4.002, 3.753], [4.844, 4.568, 0.305], [5.38, 10.756, 6.56], [8.249, 4.878, 0.769], [6.851, 4.742, 2.955], [5.927, 1.99, 0.153], [9.97, 9.115, 4.497], [1.364, 1.463, 11.15], [10.978, 3.561, 7.852], [7.767, 8.943, 6.758], [9.647, 0.698, 11.297], [3.848, 1.171, 4.937], [1.856, 1.461, 3.03], [4.323, 10.086, 3.394], [2.617, 11.414, 7.394], [0.873, 1.747, 5.499], [9.628, 5.781, 9.877], [4.332, 3.804, 5.162], [8.903, 1.918, 8.25], [7.278, 1.315, 4.467]], "Zr": [[7.37, 9.078, 8.849], [7.646, 6.246, 10.569], [10.31, 7.763, 9.228], [11.142, 5.277, 11.361], [1.08, 10.462, 8.5], [0.595, 2.534, 9.688], [4.259, 10.403, 8.162], [2.373, 5.224, 8.967], [10.978, 8.301, 2.919], [9.463, 0.225, 9.404], [1.39, 5.71, 2.594], [6.341, 1.52, 9.629]]}}, "structure_relaxed_by_dft": {"cubic_cell_side_angstrom": 11.412, "positions_angstrom": {"Hf": [[3.366, 2.664, 3.754], [4.74, 7.228, 8.629], [9.172, 3.851, 8.904], [4.427, 10.309, 11.129], [6.282, 4.488, 8.2], [3.12, 8.607, 2.773], [8.977, 5.534, 2.665], [1.751, 7.999, 10.857], [4.388, 6.481, 0.515], [10.029, 9.421, 6.45], [0.161, 2.698, 3.547], [6.493, 3.718, 1.189], [9.563, 2.491, 0.985], [10.701, 1.676, 6.713], [8.085, 6.633, 6.46]], "La": [[4.831, 5.69, 4.158], [7.694, 3.552, 4.905], [5.709, 0.428, 2.521], [7.279, 0.585, 6.656], [3.763, 2.328, 7.11], [3.534, 2.304, 11.37], [1.952, 7.659, 6.068], [10.948, 5.226, 5.952], [5.839, 9.06, 5.006], [0.819, 11.308, 1.366], [9.164, 11.369, 3.674], [2.091, 11.125, 4.956], [8.051, 9.108, 1.114]], "N": [[10.0, 7.282, 7.215], [7.267, 3.989, 9.898], [4.558, 0.56, 9.676], [0.761, 7.035, 1.034], [11.374, 0.81, 8.555], [9.313, 7.31, 2.016], [6.774, 6.711, 8.642], [4.286, 5.201, 8.093], [10.82, 4.359, 2.086], [5.411, 9.11, 9.48], [9.608, 0.062, 6.097], [5.972, 2.44, 7.779], [3.338, 6.777, 10.146], [8.926, 5.739, 4.75], [1.41, 9.603, 3.106], [10.628, 1.423, 2.332], [0.677, 9.56, 6.796], [8.54, 8.125, 10.311], [10.369, 3.34, 10.623], [7.4, 11.194, 9.065], [3.414, 6.392, 2.307], [8.111, 4.633, 7.166], [0.653, 6.782, 4.1]], "O": [[6.309, 7.036, 0.503], [7.842, 2.35, 1.986], [3.864, 8.448, 7.292], [0.276, 9.214, 10.084], [6.118, 10.436, 0.697], [2.726, 9.777, 9.734], [0.672, 6.604, 9.75], [4.749, 2.849, 2.39], [3.757, 7.82, 4.577], [10.221, 9.975, 1.832], [6.293, 6.807, 5.511], [1.487, 4.328, 10.864], [3.591, 0.218, 0.991], [7.255, 10.076, 3.274], [1.528, 5.739, 7.224], [3.434, 8.663, 0.701], [9.689, 9.734, 8.544], [2.447, 3.087, 8.9], [10.074, 2.956, 5.024], [1.792, 4.011, 3.745], [4.823, 4.571, 0.298], [5.366, 10.738, 6.541], [8.236, 4.787, 0.804], [6.82, 4.797, 3.007], [5.931, 2.012, 0.203], [9.999, 9.15, 4.481], [1.387, 1.336, 11.033], [11.002, 3.528, 7.831], [7.778, 8.92, 6.713], [9.287, 0.783, 11.256], [3.881, 1.146, 4.865], [1.826, 1.48, 2.995], [4.336, 10.056, 3.379], [2.66, 0.009, 7.42], [0.875, 1.704, 5.463], [9.659, 5.763, 9.869], [4.214, 3.783, 5.213], [8.908, 1.911, 8.208], [7.229, 1.304, 4.478]], "Zr": [[7.405, 9.025, 8.825], [7.672, 6.209, 10.586], [10.339, 7.747, 9.208], [11.19, 5.258, 11.345], [1.127, 10.501, 8.527], [0.608, 2.516, 9.666], [4.31, 10.384, 8.186], [2.4, 5.199, 8.954], [10.962, 8.328, 2.892], [9.409, 0.215, 9.375], [1.374, 5.732, 2.602], [6.372, 1.514, 9.676]]}}, "run_times": ["melt and quench on the learned potential PET-MAD-S 1.6 (with VASP's single points, to correct its pressure), 6 runs (97 to 102 atoms): 8,054 to 9,071 s each on 4 vCPUs (AMD EPYC).", "r²SCAN+rVV10 relaxation in VASP, 6 runs (97 to 102 atoms): 474 to 3,366 s each on 16 vCPUs (AMD EPYC).", "r²SCAN response to a field in VASP, 4 runs (97 to 102 atoms): 3,848 to 6,515 s each on 16 vCPUs (AMD EPYC).", "r²SCAN+rVV10 force constants in VASP, 4 runs (97 to 102 atoms): 832 to 1,447 s each on 16 vCPUs (AMD EPYC, Intel Xeon).", "r²SCAN+rVV10 elastic constants in VASP, 6 runs (97 to 102 atoms): 1,630 to 5,291 s each on 16 vCPUs (AMD EPYC).", "HSE06 levels in VASP, 4 runs (97 to 102 atoms): 519 to 688 s each on 16 vCPUs (AMD EPYC).", "r²SCAN optical spectrum in VASP, 4 runs (97 to 102 atoms): 978 to 2,301 s each on 16 vCPUs (AMD EPYC)."]}